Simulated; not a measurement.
{"formula": "Rb2PbCr2O8", "space_group": "R-3m", "property": "Seebeck coefficient against doping and temperature", "of": {"carriers": "holes"}, "method": {"name": "Boltzmann equation at a constant relaxation time, on HSE06's bands with spin–orbit coupling, as our own script fitted them to its levels and r²SCAN's", "program": "The DFT code and BoltzTraP2 26.3.1", "known_error": "In our only tests with gaps over 1 eV in r²SCAN, on three oxides and TiCoSb, whose gaps reach 2.2 eV, it fell short of all 14 measured coefficients, typically by a third."}, "notes": ["BoltzTraP2 interpolated the bands from 131 k-points that symmetry leaves distinct, and misses further points near the edges by about 2 meV.", "Each mass is that of one parabolic band with as many holes and the same conductivity or Seebeck coefficient.", "The values without an axis are for grains of all orientations side by side.", "While one sign of carrier conducts, the coefficient depends on how the relaxation time changes with energy, and not on its length. The second set of values has scattering in proportion to the density of states, which in doped crystals missed measurements by more, nearly always falling short, and sometimes had the wrong sign.", "Doping only moves the Fermi level in the static crystal's bands, which is crude at 10²¹ per cm³. Phonon drag and polarons are left out, and whether the crystal can be so doped or so heated isn't calculated.", "The remaining notes are on the crystal's structure and ground state.", "In a chromate or an alkali metal's vanadate, the gap in r²SCAN can be too wide, as four were by 15 to 23% in our tests.", "With spin–orbit coupling a gap in r²SCAN is usually too narrow, so it needn't be nearer the real one than the gap without."], "caution": "Some of these results are doubtful; see the notes after them.", "values": {"net_doping_per_cm3": [1e+18, 1e+19, 1e+20, 1e+21], "seebeck_coefficient_microvolt_per_K": {"300 K": [776, 578, 380, 180], "600 K": [811, 613, 414, 212], "900 K": [825, 626, 428, 225]}, "seebeck_coefficient_with_scattering_by_density_of_states_microvolt_per_K": {"300 K": [791, 593, 396, 208], "600 K": [878, 680, 482, 285], "900 K": [900, 701, 503, 302]}, "seebeck_coefficient_by_axis_microvolt_per_K": {"a": {"300 K": [768, 569, 371, 171], "600 K": [803, 605, 406, 204], "900 K": [818, 620, 421, 219]}, "c": {"300 K": [812, 614, 415, 212], "600 K": [836, 638, 439, 235], "900 K": [842, 644, 445, 241]}}, "conductivity_over_relaxation_time_1e18_per_ohm_m_s": {"300 K": [0.0045, 0.045, 0.45, 4.3], "600 K": [0.0038, 0.038, 0.38, 3.6], "900 K": [0.0034, 0.034, 0.34, 3.3]}, "conductivity_over_relaxation_time_by_axis_1e18_per_ohm_m_s": {"a": {"300 K": [0.0054, 0.054, 0.54, 5.0], "600 K": [0.0042, 0.042, 0.42, 4.0], "900 K": [0.0037, 0.037, 0.36, 3.5]}, "c": {"300 K": [0.0027, 0.027, 0.27, 2.8], "600 K": [0.0029, 0.029, 0.29, 2.9], "900 K": [0.0028, 0.028, 0.28, 2.8]}}, "fermi_level_below_the_valence_band_top_eV": {"300 K": [-0.18, -0.12, -0.06, 0.0], "600 K": [-0.4, -0.29, -0.17, -0.04], "900 K": [-0.63, -0.45, -0.27, -0.08]}, "conductivity_mass_in_electron_masses": {"300 K": [6.3, 6.3, 6.3, 6.6], "600 K": [7.4, 7.5, 7.5, 7.8], "900 K": [8.3, 8.3, 8.4, 8.6]}, "seebeck_mass_in_electron_masses": {"300 K": [8.9, 8.9, 8.9, 8.1], "600 K": [5.9, 5.9, 5.8, 5.3], "900 K": [4.3, 4.3, 4.3, 4.0]}, "highest_power_factor_over_relaxation_time_1e10_W_per_m_K2_s": {"300 K": 14, "600 K": 16, "900 K": 17}, "doping_at_that_power_factor_per_cm3": {"300 K": 9e+20, "600 K": 1e+21, "900 K": 1e+21}, "seebeck_coefficient_at_that_power_factor_microvolt_per_K": {"300 K": 187, "600 K": 212, "900 K": 225}, "gap_of_these_bands_eV": 3.42}, "structure": {"cell": {"a": 5.766, "c": 21.778}, "sites": [["Rb", "6c", 0, 0, 0.1979], ["Pb", "3a", 0, 0, 0], ["Cr", "6c", 0, 0, 0.3969], ["O", "6c", 0, 0, 0.3228], ["O", "18h", 0.1566, 0.8434, 0.5786]], "relaxed_in": "r²SCAN", "starting_structure": "a calculated one from the Materials Cloud three-dimensional crystals database, as copied in the data set Massive Atomic Diversity"}, "ground_state": {"method": "r²SCAN", "program": "dft", "energy_above_hull_meV_per_atom": 0, "magnetic_order": "none"}, "notes_on_the_results": {"notes": ["The holes are so heavy that they may hop rather than move in bands, which the calculation assumes.", "The bands are r²SCAN's, corrected by a fit to HSE06's own levels at 35 k-points. Near the edges the fit misses a point that is left out of it by about 5 meV, on average.", "The bands have a gap of 3.42 eV, against a gap of 2.48 eV in r²SCAN with spin–orbit coupling.", "Within 0.3 eV of their top, the valence bands have maxima at a point near k = (0.29, 0.31, 1.44) (2 valleys). Here k is in the reciprocal axes of the conventional cell. Valleys with a barrier of under 15 meV between them count as one.", "The highest power factor is sought among the dopings of 10¹⁷ to 10²¹ per cm³ that give the coefficient the carriers' own sign, and leave the Fermi level within 0.5 eV of the gap. At 600 and 900 K it is still rising at one of those limits."]}, "run_times": {"this_property": ["r²SCAN+SOC single point with band energies, 4 runs (13 atoms, 50 k-points): from 6 s (bands at 5 k-points) to 24 s (bands at 119 k-points) on 16 vCPUs (AMD EPYC), summing to 54 s.", "Gaussian-process model of a hybrid's correction to the bands, 3 runs: 1 s each on 4 vCPUs (Intel Xeon), summing to 3 s.", "HSE06+SOC single point with band energies, 2 runs (13 atoms, 25 k-points, light settings): 74 s (bands at 12 k-points) and 94 s (bands at 18 k-points) on 16 vCPUs (AMD EPYC).", "BoltzTraP2, band interpolation and Boltzmann transport (13 atoms, 11 bands, 131 irreducible k-points): 4 s on 4 vCPUs (Intel Xeon).", "BoltzTraP2, band interpolation and search for valleys (13 atoms, 11 bands, 131 irreducible k-points): 2 s on 4 vCPUs (Intel Xeon).", "Together these used 60 vCPU-minutes."]}}